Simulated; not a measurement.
{"formula": "K6Yb3P5S20", "space_group": "C2/c", "property": "a calculation that gave no result", "of": "the gap and the moments in a hybrid functional", "method": {"name": "a hybrid functional, starting from the crystal as relaxed in r²SCAN+rVV10", "program": "dft", "settings": {"hybrid": "r2SCANh"}, "in_general": "Bands and any moments are made self-consistent in the hybrid from the ground state's magnetic order, with atoms held and without spin–orbit coupling. The less a crystal screens, the more exact exchange it needs. In our tests against 125 nonmagnetic solids' measured gaps, HSE06 was mostly nearer where PBE0 gave under 5 eV, which averaged 0.5 too wide. PBE0 was nearer above. Beyond 6.5 eV both fell short. The DFT code gives the levels and the moments, and our own scripts find the band edges among them."}, "notes": ["Its times may leave out other runs that it had begun."], "structure": {"cell": {"a": 26.977, "b": 12.537, "c": 25.183, "beta": 118.15}, "sites": [["K", "8f", 0.03, 0.1791, 0.0207], ["K", "8f", 0.0701, 0.2126, 0.2276], ["K", "8f", 0.0722, 0.1989, 0.7312], ["K", "8f", 0.1665, 0.3268, 0.5779], ["K", "8f", 0.1778, 0.4066, 0.3623], ["K", "8f", 0.2152, 0.2949, 0.0743], ["Yb", "8f", 0.0138, 0.486, 0.877], ["Yb", "8f", 0.1286, 0.0084, 0.442], ["Yb", "8f", 0.2334, 0.0387, 0.2454], ["P", "8f", 0.0692, 0.2647, 0.4103], ["P", "8f", 0.0856, 0.2607, 0.9074], ["P", "8f", 0.1263, 0.4505, 0.6915], ["P", "8f", 0.169, -0.0039, 0.5977], ["P", "8f", 0.1808, 0.0311, 0.3414], ["S", "8f", 0.0247, 0.1262, 0.3909], ["S", "8f", 0.0364, 0.1318, 0.8993], ["S", "8f", 0.0453, 0.3602, 0.4612], ["S", "8f", 0.0511, 0.3498, 0.3333], ["S", "8f", 0.0541, 0.3441, 0.8277], ["S", "8f", 0.0684, 0.3597, 0.6229], ["S", "8f", 0.0816, 0.4576, 0.2212], ["S", "8f", 0.0866, 0.3658, 0.9709], ["S", "8f", 0.0945, 0.0485, 0.5313], ["S", "8f", 0.0983, 0.0292, 0.3208], ["S", "8f", 0.1524, 0.2294, 0.4531], ["S", "8f", 0.1627, 0.2023, 0.9309], ["S", "8f", 0.1592, 0.1351, 0.1413], ["S", "8f", 0.1719, 0.4591, 0.163], ["S", "8f", 0.1822, 0.3602, 0.7616], ["S", "8f", 0.1937, 0.0968, 0.7986], ["S", "8f", 0.2007, 0.1679, 0.309], ["S", "8f", 0.2099, 0.1115, 0.661], ["S", "8f", 0.2153, 0.0422, 0.0555], ["S", "8f", 0.2303, 0.0258, 0.4321]], "relaxed_in": "r²SCAN+rVV10", "starting_structure": "a measured one from the Crystallography Open Database"}, "notes_on_the_results": {"notes": ["For this cell, the quick way to the hybrid's levels needs more memory than its run had here, and the other way might outlast the hours that it's given."]}, "run_times": {"this_calculation": ["r²SCANh single point, with its SCF unconverged (136 atoms, 3 k-points, spin-polarised): 39 min on 32 vCPUs (AMD EPYC).", "r²SCANh single point (136 atoms, 3 k-points, spin-polarised): 4.8 h on 32 vCPUs (AMD EPYC).", "The DFT code, check of an input that wasn't run, unfinished, 2 runs: 28 to 31 s each on 32 vCPUs (AMD EPYC).", "Together these used 175 vCPU-hours."]}}